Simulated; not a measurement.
{"formula": "Sr2Pt4BiSb3", "space_group": "P-4m2", "property": "band gap", "method": {"name": "HSE06, without phonons or spin–orbit coupling, but for the values that name the coupling", "program": "dft", "known_error": "In our tests HSE06 closed several narrow gaps, of up to 0.3 eV, and an optical one of 0.75 eV. A zero can also be false where the real crystal has a lower symmetry."}, "structure": {"cell": {"a": 4.733, "c": 10.673}, "sites": [["Sr", "2g", 0, 0.5, 0.2364], ["Pt", "1a", 0, 0, 0], ["Pt", "1b", 0.5, 0.5, 0], ["Pt", "2g", 0, 0.5, 0.6331], ["Bi", "1c", 0.5, 0.5, 0.5], ["Sb", "1d", 0, 0, 0.5], ["Sb", "2g", 0, 0.5, 0.8775]], "relaxed_in": "r²SCAN", "starting_structure": "a calculated one from the Alexandria database"}, "values": {"band_gap_eV": 0.0, "band_gap_with_spin_orbit_eV": 0.0}, "ground_state": {"method": "r²SCAN", "program": "dft", "energy_above_hull_meV_per_atom": 12, "band_gap_eV": 0.0, "band_gap_with_spin_orbit_eV": 0.0, "magnetic_order": "none"}, "notes_on_the_results": {"notes": ["When HSE06 is made self-consistent with spin–orbit coupling, there is still no gap."]}, "run_times": {"this_property": ["HSE06 single point with band energies (10 atoms, 64 k-points, bands at 5 k-points): 43 s on 16 vCPUs (AMD EPYC).", "r²SCAN+SOC single point with band energies (10 atoms, 147 k-points, with a search for the band edges over many further k-points): 43 s on 16 vCPUs (AMD EPYC).", "HSE06+SOC single point with band energies (10 atoms, 64 k-points, bands at 1 k-point): 2.9 min on 32 vCPUs (AMD EPYC).", "Together these used 1.9 vCPU-hours."]}}